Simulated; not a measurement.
{"formula": "C12H10N2O3", "space_group": "P-1", "property": "relaxed structure and formation energy", "method": {"name": "r²SCAN+rVV10", "program": "dft", "known_error": "On molecular and organic crystals with hydrogen in our tests, none with a Hubbard U, it put 14 formation energies 0.1 eV per atom below their measured enthalpies, and made volumes 5% too small, on average. Its competing phases and elements may have used any of our builds. Put on one zero, their energies agreed within 0.13 meV per atom in nine of ten, but about one magnetic run in fifty ended in another state."}, "notes": ["The hull is built from a list of measured and predicted phases of these elements, in the same method. Most of those were relaxed by a learned potential and then loosely by DFT, which in a few left the potential's cell as it was.", "The formation energy leaves out zero-point energy, which matters with so much hydrogen.", "The cohesive energy is relative to free atoms, and not to free molecules.", "An organic compound can lie far above the hull and still keep, since its bonds change only over high barriers.", "The groups are judged by their atoms' distances, and leave out bonds to metals.", "A label such as C1 counts that element's sites, in the structure's order.", "The formation energy is relative to graphite, H₂ molecules, O₂ molecules and N₂ molecules.", "Our list of phases has no other structure of this formula, so none was compared.", "In a crystal of molecules, the gap in r²SCAN+rVV10 was typically 35 to 45% narrower than by G₀W₀ in our tests."], "values": {"formation_energy_eV_per_atom": -0.088, "energy_above_hull_meV_per_atom": 357, "cohesive_energy_eV_per_atom": 5.05, "band_gap_eV": 2.2, "gap_is_direct": false, "least_direct_gap_eV": 2.24, "density_g_per_cm3": 1.51, "volume_Å3_per_atom": 9.36, "magnetic_order": "none", "covalent_groups_of_non_metals_per_formula_unit": {"C12H10N2O3": 1}, "dimensions_of_bonding": 0, "is_polar": false, "nearest_neighbours_Å": {"C–H": 1.08, "C–O": 1.23, "O–N": 1.23, "C–N": 1.35, "C–C": 1.38}, "neighbours": {"C1": "1 H at 1.11 Å, 1 O at 1.23 Å and 1 C at 1.42 Å (O–C–C 126°)", "C2 and C7": "1 N at 1.39 to 1.46 Å and 2 C at 1.39 to 1.42 Å", "C3, C4, C5, C6, C8 and C11": "1 H at 1.08 Å and 2 C at 1.38 to 1.40 Å (C–C–C 107 to 122°)", "C9": "3 C (2 at 1.40 and 1 at 1.51 Å)", "C10": "2 H at 1.08 and 1.09 Å (107° apart), 1 N at 1.45 Å and 1 C at 1.51 Å (N–C–C 114°)", "C12": "1 H at 1.08 Å, 1 N at 1.35 Å and 1 C at 1.39 Å (N–C–C 109°)", "H1, H2, H3, H4, H5, H6, H7, H8, H9 and H10": "1 C at 1.08 to 1.11 Å", "O1": "1 C at 1.23 Å", "O2 and O3": "1 N at 1.23 Å", "N1": "2 O at 1.23 Å (123° apart) and 1 C at 1.46 Å", "N2": "3 C (1 at 1.35, 1 at 1.39 and 1 at 1.45 Å)"}, "lowest_mixture_of_other_formulas": [{"formula": "C", "share_of_atoms": 0.426}, {"formula": "(NH4)2CO3·H2O", "space_group": "Pnma", "share_of_atoms": 0.315, "formation_energy_eV_per_atom": -0.855, "structure_is_from": "OQMD"}, {"formula": "NH3·H2O", "space_group": "Pbca", "share_of_atoms": 0.259, "formation_energy_eV_per_atom": -0.675}], "energy_above_that_mixture_meV_per_atom": 357}, "structure": {"cell": {"a": 7.101, "b": 8.194, "c": 9.104, "alpha": 103.82, "beta": 97.72, "gamma": 95.49}, "sites": [["C", "2i", 0.07, 0.2613, 0.0055], ["C", "2i", 0.1168, 0.7068, 0.9649], ["C", "2i", 0.1636, 0.5754, 0.8521], ["C", "2i", 0.2249, 0.8627, 0.6034], ["C", "2i", 0.2318, 0.026, 0.5862], ["C", "2i", 0.2474, 0.7314, 0.4807], ["C", "2i", 0.2611, 0.0574, 0.4468], ["C", "2i", 0.2739, 0.7646, 0.3416], ["C", "2i", 0.2809, 0.9277, 0.3196], ["C", "2i", 0.3065, 0.9578, 0.1661], ["C", "2i", 0.363, 0.5936, 0.8644], ["C", "2i", 0.4352, 0.7354, 0.9844], ["H", "2i", 0.0617, 0.4793, 0.7702], ["H", "2i", 0.1852, 0.3559, 0.0823], ["H", "2i", 0.2022, 0.0358, 0.1322], ["H", "2i", 0.2013, 0.838, 0.7118], ["H", "2i", 0.2137, 0.1298, 0.6796], ["H", "2i", 0.244, 0.6027, 0.4931], ["H", "2i", 0.289, 0.6608, 0.2465], ["H", "2i", 0.4482, 0.0268, 0.1735], ["H", "2i", 0.4463, 0.5156, 0.7928], ["H", "2i", 0.4187, 0.207, 0.9683], ["O", "2i", 0.1091, 0.1427, 0.9078], ["O", "2i", 0.2269, 0.3372, 0.5482], ["O", "2i", 0.3179, 0.273, 0.327], ["N", "2i", 0.2688, 0.2338, 0.4399], ["N", "2i", 0.2871, 0.8036, 0.044]], "relaxed_in": "r²SCAN+rVV10", "before_relaxation": {"source": "a measured one from the Crystallography Open Database", "space_group": "P-1", "cell": {"a": 7.264, "b": 8.307, "c": 9.257, "alpha": 104.1, "beta": 96.46, "gamma": 96.92}, "sites": [["C", "2i", 0.0659, 0.2592, 0.0067], ["C", "2i", 0.1198, 0.7117, 0.968], ["C", "2i", 0.1695, 0.5839, 0.86], ["C", "2i", 0.2271, 0.8581, 0.6007], ["C", "2i", 0.2338, 0.0205, 0.5876], ["C", "2i", 0.2471, 0.7313, 0.4779], ["C", "2i", 0.2595, 0.0541, 0.4509], ["C", "2i", 0.2704, 0.7667, 0.3416], ["C", "2i", 0.2763, 0.929, 0.323], ["C", "2i", 0.2997, 0.9628, 0.1713], ["C", "2i", 0.3649, 0.6045, 0.8763], ["C", "2i", 0.4319, 0.7438, 0.9938], ["H", "2i", 0.0857, 0.4975, 0.7876], ["H", "2i", 0.1665, 0.3365, 0.0708], ["H", "2i", 0.2028, 0.0293, 0.1451], ["H", "2i", 0.2088, 0.8334, 0.6935], ["H", "2i", 0.2209, 0.1085, 0.6714], ["H", "2i", 0.2449, 0.6196, 0.4869], ["H", "2i", 0.2827, 0.6777, 0.2583], ["H", "2i", 0.4238, 0.0311, 0.18], ["H", "2i", 0.4382, 0.5351, 0.8171], ["H", "2i", 0.4395, 0.2132, 0.97], ["O", "2i", 0.1088, 0.1451, 0.911], ["O", "2i", 0.2378, 0.3321, 0.5598], ["O", "2i", 0.3054, 0.273, 0.3357], ["N", "2i", 0.2673, 0.2315, 0.4483], ["N", "2i", 0.2847, 0.81, 0.0497]]}}, "measured": ["Measured at 113 K: a = 7.264 Å, b = 8.307 Å, c = 9.257 Å, α = 104.10°, β = 96.46° and γ = 96.92° (Chen et al., Acta Crystallographica E, 2011; COD 2230282). The relaxed volume is 5.0% smaller. In the measured cell, the relaxed fractional coordinates put every atom but H within 0.15 Å of its measured place, and every H within 0.26 Å. A measured place of H is often rough, above all where it was found with X-rays, which hardly see H and put it too near the atom that it is bonded to."], "notes_on_the_results": {"notes": ["DFT reaches this structure both by itself and after a learned potential has taken the relaxation's first steps. No distortion of lower symmetry was looked for, except any that an order of spins or orbitals brings, so the crystal may be unstable against one.", "Its volume ends 5% smaller than in the measured structure from which it began. The calculation leaves out thermal and zero-point expansion.", "The strongest bonds, judged by their lengths, form separate C₁₂H₁₀O₃N₂ groups, and the shortest contact between those is H–O at 2.17 Å. Between atoms other than H it is C–O at 3.10 Å.", "No moments survive from a start with parallel spins.", "The band gap is indirect, from the zone-boundary point k = (0, 0.5, 0) to a point near k = (0.17, 0.47, −0.42). The least direct gap lies at a point near k = (0, 0.47, −0.25). Here k is in the reciprocal axes of the conventional cell."]}, "run_times": {"relaxation_and_ground_state": ["The learned potential PET-MAD, first guess at the structure, which DFT may not use (54 atoms): 32 s on 4 vCPUs (AMD EPYC).", "r²SCAN+rVV10 single point, 2 runs (54 atoms, spin-polarised): 12 s (18 k-points) and 14 s (24 k-points) on 16 vCPUs (Intel Xeon).", "r²SCAN+rVV10 relaxation, 4 runs (54 atoms): from 10 s (24 k-points, 2 steps) to 52 s (18 k-points, 15 steps) on 16 vCPUs, summing to 1.9 min.", "r²SCAN+rVV10 single point with band energies, 2 runs (54 atoms, 24 k-points): 29 s (bands at 52 k-points) and 37 s (bands at 93 k-points) on 16 vCPUs (Intel Xeon).", "Together these used 58 vCPU-minutes."]}}